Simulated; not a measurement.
{"formula": "NiPt4Zn5", "space_group": "P4/mmm", "property": "orbital make-up of the electronic states", "method": {"name": "r²SCAN, with Löwdin's projections of the states", "program": "our DFT code", "known_error": "In our tests on 61 crystals, our DFT code and VASP agreed within 0.05 eV on a centre and 1 point on a share nine times in ten, but another choice of orbitals often changes a share by 10 to 60% of itself, and typically moves a centre by 0.1 eV, or by 0.3 for an early metal's d and 0.7 for a metal's p."}, "notes": ["Our DFT code projects the states on free atoms' orbitals, made orthogonal by Löwdin's method, and our own script averages over energy, so counts and shares are approximate.", "A shell's centre is the mean energy of the middle 80% of its filled states, over all its element's atoms, and its marks are the means around their 10% and 90% points. Its count includes its share of the bonds, so a formally empty shell has one too.", "In our tests against measurement (in arXiv:1505.05245 and arXiv:2007.11150), r²SCAN put the d states of Zn and Cd 1.6 to 3.2 eV too high.", "Energies are from the Fermi level, and states are counted down to −12 eV, or −17 for Zn 3d. A shell may have gaps between its marks, so its centre is a mean and needn't be a level. Weight in a distant band can pull a mark far out, and the centre too.", "Densities of states are of both spins, and are converged to about 5%, except beside narrow peaks and in dips. Those at the Fermi level are averaged over about 0.1 eV, so beside a steep edge they take in its tail.", "These states are calculated without spin–orbit coupling, which would split Pt 5d."], "caution": "Some of these results are doubtful; see the notes after them.", "structure": {"cell": {"a": 2.84, "c": 16.915}, "sites": [["Ni", "1a", 0, 0, 0], ["Pt", "2g", 0, 0, 0.1893], ["Pt", "2g", 0, 0, 0.3966], ["Zn", "1d", 0.5, 0.5, 0.5], ["Zn", "2h", 0.5, 0.5, 0.0874], ["Zn", "2h", 0.5, 0.5, 0.2932]], "relaxed_in": "r²SCAN", "starting_structure": "a calculated one from the Alexandria database"}, "values": {"filled_shells": {"Ni 3d": {"electrons_per_atom": 9.1, "centre_eV": -1.73, "lower_mark_eV": -3.3, "upper_mark_eV": -1.0}, "Pt 5d": {"electrons_per_atom": 9.3, "centre_eV": -3.44, "lower_mark_eV": -6.2, "upper_mark_eV": -1.6}, "Zn 3d": {"electrons_per_atom": 10.0, "centre_eV": -7.44, "lower_mark_eV": -7.9, "upper_mark_eV": -6.4}}, "states_at_the_fermi_level_per_eV_per_atom": 0.24, "mean_states_per_eV_per_atom_in_ranges_from_the_fermi_level": {"−1.5 to 0 eV": 0.59, "−0.3 to 0 eV": 0.23, "0 to 0.3 eV": 0.24, "0 to 1.5 eV": 0.27}, "shares_at_the_fermi_level_percent": {"Pt 5d": 30, "Ni 3d": 17, "Zn 3d": 2, "the rest": 52}, "states_at_the_fermi_level_per_eV_per_atom_of_its_element": {"Ni 3d": 0.39, "Pt 5d": 0.18, "Zn 3d": 0.008}}, "ground_state": {"method": "r²SCAN", "program": "our DFT code", "energy_above_hull_meV_per_atom": 14, "magnetic_order": "none"}, "notes_on_the_results": {"notes": ["Within 1.5 eV of the Fermi level the density of states, per eV and atom and averaged over about 0.1 eV, is highest (1.42) at −1.30 eV. It stays above half of that from −2.98 to −1.02 eV, which reaches beyond those 1.5 eV. Within 1.5 eV of the Fermi level it is lowest (0.23) at −0.15 eV.", "The rest of the states lies in shells that aren't named, such as most elements' outer s, or in no orbital, as between the atoms. At the Fermi level it is so large that the named shells are a poor description. Most metals' empty p shells aren't projected on, so their neighbours' counts and shares take in part of that weight."]}, "run_times": {"this_property": ["Our DFT code, r²SCAN single point with density of states (10 atoms, 432 k-points, 2,116-point k-mesh for the density of states): 21 s on 16 vCPUs (AMD EPYC)."]}}